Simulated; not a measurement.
{"formula": "SiO2", "space_group": "C2/c", "property": "point defect", "of": {"defect": "Fe on Si's site", "site": ["Si", "4e", 0, 0.0317, 0.25]}, "method": {"name": "r²SCAN supercell at one k-point, searched from several starting structures in PBEsol, corrected for its size, and set against HSE06's band edges", "program": "VASP 6.6.1, with our DFT code for the band edges and the permittivity, and pydefect 0.10.1 for the correction", "known_error": "Twenty-nine levels of Ti to Cu, nearly all in tetrahedral semiconductors, were 0.2 eV from measured ones on average, but both in gaps of over 3.5 eV were 0.8 too high; formation energies were 0.5 eV off for Schottky and Frenkel pairs, nearly all in halides, and a like calculation of neutral oxygen vacancies was 0.8 eV off."}, "notes": ["Only the nearest neighbours are listed, so longer bonds may be left out.", "The remaining notes are on the crystal's structure and ground state.", "The gap in r²SCAN is typically 20 to 30% too narrow, by our tests."], "caution": "Some of these results are doubtful; see the notes after them.", "values": {"stable_charges": null, "transition_levels": null, "formation_energy_with_fermi_level_at_valence_band_top_eV": null, "formation_energy_with_fermi_level_in_mid_gap_eV": null}, "structure": {"cell": {"a": 13.786, "b": 4.867, "c": 8.708, "beta": 128.84}, "sites": [["Si", "4e", 0, 0.0317, 0.25], ["Si", "8f", 0.1666, 0.2518, 0.1533], ["O", "8f", 0.0638, 0.2249, 0.1853], ["O", "8f", 0.1059, 0.1607, 0.9315], ["O", "8f", 0.2121, 0.4331, 0.6867]], "relaxed_in": "r²SCAN", "starting_structure": "a measured one from the Crystallography Open Database"}, "ground_state": {"method": "r²SCAN", "program": "our DFT code", "energy_above_hull_meV_per_atom": 0, "magnetic_order": "none"}, "notes_on_the_results": {"notes": ["Charges from +2 to −4 were calculated, in a supercell of 72 atoms whose images lie 9.7 Å apart. There, at one mean-value k-point, away from Γ, VASP relaxed 40 defect structures with PBEsol, and then, with r²SCAN, the best at each charge that the defect held. A relaxation stops, often at its first step in the second functional, once it is predicted to gain under 4 meV more in the first or 8 meV in the second, and that gain is counted. One that runs out of steps may have up to 50 meV left. The size correction (after Kumagai and Oba) uses a static permittivity of 4.2 to 4.6 by axis. Of two sites it is on the one that is lowest at a charge of −2, by 0.31 eV in PBEsol. Its other charges were started only there, and on another site its levels may differ.", "The band edges are HSE06's, by our DFT code, 7.8 eV apart. Aligned by the mean electrostatic potential, HSE06's valence-band top lies 0.88 eV below r²SCAN's, and its conduction-band bottom 0.30 eV above r²SCAN's, whose gap is 6.60 eV with the supercell's settings. Unless it is said below, a deep level stays put while those edges move, so its depth changes by that edge's shift.", "The defect's levels aren't settled, since at a charge of −4 the whole cell rearranged. Started from the same rearrangement, the perfect supercell gains nothing that matters in PBEsol, so the rearrangement is the defect's own, and reaches too far for this cell.", "The study goes on without counting those runs of the defect, so none of the numbers below is settled. As the Fermi level rises through the gap, the defect's charge goes from +1 to 0, then −1, then −2. (+1/0) lies 1.27 eV above the valence-band top and 6.50 eV below the conduction-band bottom. (0/−1) lies 2.87 eV above the valence-band top and 4.90 eV below the conduction-band bottom. (−1/−2) lies 7.30 eV above the valence-band top and 0.48 eV below the conduction-band bottom.", "At a charge of −2, with four unpaired electrons and 94% of the atoms' spin on one Fe, it has 4 O at 1.95 Å, where Si had 4 O at 1.61 Å. At a charge of −1, with five unpaired electrons and 86% of the atoms' spin on one Fe, it has 4 O at 1.85 Å, where Si had 4 O at 1.61 Å. At a charge of 0, with four unpaired electrons and 86% of the atoms' spin on one Fe, it has 4 O at 1.77 Å, where Si had 4 O at 1.61 Å. At a charge of +1, with three unpaired electrons and 83% of the atoms' spin on one Fe, it has 4 O at 1.71 Å, where Si had 4 O at 1.61 Å.", "Formation energy, not settled: 1.36 eV with the Fermi level in mid-gap (1.11 eV at the valence-band top and −3.00 eV at the conduction-band bottom), under the conditions of growth that favour the defect most, with chemical potentials, counted from the elements at 0 K, of −2.57 eV for Fe and −6.86 eV for Si, in equilibrium with O₂ gas at 1000 K and 1 bar and solid Fe₂O₃ from the Materials Project. Where the energy is below zero, the defect would form until it had moved the Fermi level.", "At a charge of 0 the defect can capture an electron from the conduction-band bottom, which frees 4.90 eV. Its luminescence isn't settled, since its levels aren't, so these numbers are only for information. The atoms then move, by 2.6 amu^½ Å in mass-weighted distance, and give 1.17 eV to phonons, so the emission peaks at 3.73 eV. Of that relaxation, 0.37 eV is the correction for the cell's size, mostly for the ions' polarisation beyond it. The motion and its forces are only those within the cell. By the forces that set off that motion, the phonons' mean energy is 105 meV, and so the Huang–Rhys factor is 11. That makes the band 0.83 eV wide at half its height in the cold, and 0.84 eV at 300 K. The two states' parabolas cross 3.0 eV up, which is the classical barrier to capture without light. Any error in HSE06's gap passes into these energies.", "At a charge of −4 at least one starting structure didn't settle, or rearranged the whole cell, and is left out. Where Fe has a partly filled d or f shell, its levels are less sure, since r²SCAN misplaces such a shell.", "These further numbers aren't settled. Another state at a charge of −4 isn't counted, since the whole cell rearranged. If it is counted, then by r²SCAN's own states, at +2, +1, 0, −1, −2, −3 and −4, the uncounted state at a charge of −4 misses being stable by 1.99 eV.", "Another form of this crystal is 2 meV per atom lower, so this one may be unstable to a distortion that this supercell can't hold."]}, "run_times": {"this_property": ["Our DFT code, r²SCAN single point (18 atoms, 45 k-points): 8 s on 4 vCPUs (AMD EPYC).", "Our DFT code, HSE06 single point with band energies (18 atoms, 30 k-points, bands at 1 k-point): 49 s on 16 vCPUs (AMD EPYC).", "Our DFT code, r²SCAN single point with band energies (18 atoms, 108 k-points, bands at 4 k-points): 11 s on 4 vCPUs (AMD EPYC).", "Our DFT code, r²SCAN DFPT Γ-point phonons, permittivity and Born charges with their ground state (18 atoms, 45 k-points, further k-points of its own for the field's response): 22 s on 16 vCPUs (AMD EPYC).", "pydefect, finite-size charge corrections, 44 runs: 2 to 4 s each on 4 vCPUs, summing to 1.7 min.", "Its runs, timed or not, include those on the perfect crystal, and any on an element, but not those behind its hull of competing phases."]}}